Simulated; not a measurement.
{"formula": "SrS", "space_group": "Fm-3m", "property": "the electronic and static permittivities, Born charges and optical vibrations at Γ", "method": {"name": "the dielectric response, starting from the crystal as relaxed in B3LYP", "program": "our DFT code", "run_in": "B3LYP", "as_run": ["Our DFT code calculated the response to a field and the vibrations at Γ by perturbation theory in B3LYP, for the relaxed crystal."], "by_quantity": ["birefringence: B3LYP, of the electrons alone, at long wavelengths; in size", "refractive index: B3LYP, of the electrons alone, at long wavelengths"], "in_general": "Perturbation theory gives the electronic permittivity and, except in most magnets, the Born charges. Where it can't take the ground state's functional, another stands in. Harmonic vibrations give the ions' part. Against measurements, r²SCAN's electronic permittivity was typically 5% off (HSE06's 2%), at worst 31% high or 66% low, and the top frequency 3%. Across 120 crystals, r²SCAN's static permittivity was typically 4% off below 20, and 21% above. Our DFT code gives the electrons' response and force constants. A repeat uses VASP. Our own scripts take slopes where runs give only forces or Berry phases, impose symmetry and sum rules, find the modes, and apply Gonze and Lee's formulas."}, "notes": ["Our DFT code calculated the response to a field and the vibrations at Γ by perturbation theory in B3LYP, for the relaxed crystal."], "structure": {"cell": {"a": 6.106}, "sites": [["Sr", "4a", 0, 0, 0], ["S", "4b", 0.5, 0.5, 0.5]], "relaxed_in": "B3LYP", "starting_structure": "a measured one from the Crystallography Open Database"}, "values": {"electronic_permittivity": 4.09, "static_permittivity": 11.2, "refractive_index": 2.021, "birefringence": 0, "lowest_optical_vibration_at_Γ_in_cm⁻¹": 170, "highest_vibration_at_Γ_without_the_longitudinal_shift_in_cm⁻¹": 170, "highest_vibration_at_Γ_with_the_longitudinal_shift_in_cm⁻¹": 282}, "notes_on_the_results": {"notes": ["Electronic permittivity ε∞, with the ions held: 4.09. Well below the gap and above the vibrations, the mean gives a refractive index of 2.021.", "Born charges in e, as means over directions: Sr +2.37, S −2.37.", "Static permittivity, with the ions free and the cell held: 11.2. The ions' part comes from the vibration at 170 cm⁻¹, whose kinetic energy is 73% S and 27% Sr.", "Optical vibrations at Γ, without the longitudinal shift, in cm⁻¹: 170* (×3). Those marked * are infrared-active. With the field that a long polar wave brings, the highest frequency in any direction is 282 cm⁻¹."]}, "run_times": {"this_calculation": ["Our DFT code, B3LYP DFPT Γ-point phonons with their ground state (2 atoms, 6×6×6 k-mesh): 16 s on 16 vCPUs (Intel Xeon).", "Our DFT code, B3LYP single point (2 atoms, 4×4×4 k-mesh): 2 s on 16 vCPUs (Intel Xeon).", "Our DFT code, B3LYP DFPT permittivity and Born charges with their ground state, 2 runs (2 atoms): 20 s (4×4×4 k-mesh) and 27 s (6×6×6 k-mesh) on 16 vCPUs (Intel Xeon).", "Together these used 17 vCPU-minutes."]}}